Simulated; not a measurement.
{"formula": "CsMnHfS3", "space_group": "Cmcm", "property": "band gap", "method": {"name": "HSE06, without phonons or spin–orbit coupling", "program": "dft", "known_error": "In our tests HSE06 and r²SCAN disagreed on which magnets are half-metals, as on Co₂MnSi and Co₂FeSi, and we have no test of one spin's gap against measurement."}, "notes": ["HSE06 exaggerates a metal's splitting of the spins, and can make a half-metal of one that really has no such gap, or no moments.", "The calculation keeps the crystal's symmetry, so it could miss a gap that needs orbitals or charges to order, or atoms to pair.", "The remaining notes are on the crystal's structure and ground state.", "Without a U, r²SCAN can turn an insulating sulfide or selenide with moments into a metal, as r²SCAN did GaV₄S₈ in our tests, though most such metals had no gap in HSE06 either.", "r²SCAN can give a metal moments that are too large, or that the real one lacks, and can choose the wrong order."], "caution": "The crystal's structure or ground state is in some doubt; see the notes after the results.", "values": {"band_gap_eV": 0.0, "gap_of_one_spin_eV": 2.1}, "structure": {"cell": {"a": 3.816, "b": 15.635, "c": 9.926}, "sites": [["Cs", "4c", 0, 0.2609, 0.25], ["Mn", "4c", 0, 0.5378, 0.25], ["Hf", "4a", 0, 0, 0], ["S", "4c", 0, 0.9481, 0.25], ["S", "8f", 0, 0.3897, 0.5456]], "relaxed_in": "r²SCAN", "starting_structure": "a calculated one from the Alexandria database"}, "ground_state": {"method": "r²SCAN", "program": "dft", "energy_above_hull_meV_per_atom": 42, "band_gap_eV": 0.0, "band_gap_with_spin_orbit_eV": 0.0, "magnetic_order": "ferromagnetic", "kind_of_order_is_decided_in_this_method": false}, "notes_on_the_results": {"notes": ["The valence and conduction bands overlap, by at least 0.68 eV.", "It is a half-metal in HSE06: the majority spin has a gap of 2.10 eV, with the Fermi level about 1.8 eV above the gap's lower edge.", "In r²SCAN it is a half-metal too.", "The remaining notes are on the crystal's structure and ground state.", "The magnetic order is undecided, since the lowest states are too close to rank with confidence."]}, "run_times": {"this_property": ["HSE06 single point with band energies (12 atoms, 81 k-points, bands at 9 k-points, spin-polarised): 60 s on 16 vCPUs (AMD EPYC).", "HSE06 single point with band energies (12 atoms, 81 k-points, bands at 9 k-points, spin-polarised): 54 s on 32 vCPUs (Intel Xeon).", "PBEsol+U single point, 2 runs (12 atoms, 10 k-points, spin-polarised): 7 to 9 s each on 4 vCPUs (Intel Xeon).", "PBEsol+U search for the lowest filling of the orbitals (12 atoms, 10 k-points, spin-polarised, light settings): 11 s on 4 vCPUs (Intel Xeon).", "Together these used 47 vCPU-minutes."]}}